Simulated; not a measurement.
{"formula": "BaO2", "space_group": "I4/mmm", "property": "phonon-limited carrier mobility", "of": {"carriers": "electrons"}, "method": {"name": "Iterated Boltzmann equation with all phonons and electron–phonon matrix elements in PBEsol at the structure given, dipoles and quadrupoles included, on bands that our own script fitted to HSE06's, without spin–orbit coupling", "program": "ABINIT 10.8.3, and our DFT code for HSE06's bands", "known_error": "It leaves out defects, dopants, polarons and two-phonon scattering, and in our tests ten mobilities of crystals without oxygen came out 0.7 to 3.2 times those measured, and those of KTaO₃'s and anatase's electrons, which lie in bands of d states, five and eight times."}, "notes": ["The conductivity mass is the harmonic mean over three axes.", "Values without an axis are means over directions.", "The acoustic phonons' share is that of the resistivity's mean over directions, on the coarser mesh of wavevectors.", "The remaining notes are on the crystal's structure and ground state.", "The gap in r²SCAN is typically 20 to 30% too narrow, by our tests."], "caution": "Some of these results are doubtful; see the notes after them.", "values": {"drift_mobility_300K_cm2_per_V_s": 28, "drift_mobility_by_axis_300K_cm2_per_V_s": {"a": 35, "c": 13}, "weighted_mobility_300K_cm2_per_V_s": 14, "diffusion_coefficient_300K_cm2_per_s": 0.72, "momentum_relaxation_time_300K_fs": 8.8, "acoustic_branches_share_of_resistance_to_nearest_5_percent": 5, "conductivity_mass_300K_in_electron_masses": 0.56, "conductivity_mass_by_axis_300K_in_electron_masses": {"a": 0.43, "c": 1.5}, "density_of_states_mass_of_all_valleys_300K_in_electron_masses": 0.65, "effective_density_of_states_300K_1e19_per_cm3": 1.3, "modelled_seebeck_coefficient_at_1e18_per_cm3_300K_microvolt_per_K": -390, "modelled_highest_power_factor_300K_microwatt_per_cm_K2": 1.6, "electronic_permittivity": 3.2, "static_permittivity": 18.6, "highest_phonon_energy_meV": 110}, "structure": {"cell": {"a": 3.81, "c": 6.858}, "sites": [["Ba", "2a", 0, 0, 0], ["O", "4e", 0, 0, 0.3921]], "relaxed_in": "r²SCAN", "starting_structure": "a measured one from the Crystallography Open Database"}, "ground_state": {"method": "r²SCAN", "program": "our DFT code", "energy_above_hull_meV_per_atom": 0, "magnetic_order": "none"}, "notes_on_the_results": {"notes": ["The electrons lie in one valley at the zone-boundary point k = (0, 0, 1) in the cell's reciprocal vectors.", "The permittivities are PBEsol's, with its gap widened by 1.70 eV, as much as HSE06 widens it between PBEsol's edges. 1/ε∞ − 1/ε₀, together with the polar phonons' energy, sets how strongly those of long wavelength scatter. At shorter wavelengths the scattering keeps more of PBEsol's own screening.", "The Seebeck coefficient and the power factor are from a model with these carriers alone, in which the conductivity is a power of the energy, fitted to the Boltzmann equation's solution. The power factor is the highest within the doping that the model covers, at about 10¹⁹ per cm³. The model leaves out scattering by dopants, screening by their carriers, and phonon drag. In our tests on 19 samples of seven crystals, within the doping that it covers, it gave 0.3 to 1.4 times the measured Seebeck coefficients, and typically 0.8 times. It gave 1.2 to 6 times four measured power factors. Whether a crystal with so wide a gap can be doped that far isn't calculated. With a third as many wavevectors the power factor is 18% higher.", "With PBEsol's own bands (conductivity mass 0.58 mₑ) and electronic permittivity (3.6), the mobility would be about the same. With a third as many wavevectors for the carriers, the mobility is 16% higher, so a finer mesh would probably lower it further. That is for the mean. The coarser mesh gives 41 in the basal plane and 15 along c.", "Some of its O atoms are bonded to one another. A carrier can trap itself by changing such a bond's length, which this calculation leaves out, and its mobility would then be far lower.", "So large a static permittivity rests on soft harmonic phonons, in a functional that didn't relax the structure, and may be far off. Seven such crystals got 0.5 to 4.7 times their measured values, and typically 1.2 times.", "The remaining notes are on the crystal's structure and ground state.", "Learned potentials relaxed some other structures of this formula and put them higher, and DFT didn't calculate them, so one may still be lower."]}, "run_times": {"this_property": ["ABINIT, PBEsol search for band valleys with its ground state (3 atoms): 2.5 min on 32 vCPUs (Intel Xeon).", "ABINIT, PBEsol DFPT electron–phonon coupling with its ground state and iterative Boltzmann mobilities (3 atoms, 4×4×4 q-mesh, k-meshes up to 50×50×50 near the band edge): 16 min on 60 vCPUs (Intel Xeon)."]}}